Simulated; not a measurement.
{"formula": "ZrNi2Ga5", "space_group": "I4/mmm", "property": "relaxed structure and formation energy", "method": {"name": "r²SCAN", "program": "dft", "known_error": "On alloys and other crystals with few anions or none in our tests, it missed measured formation enthalpies by 0.05 eV per atom and volumes by 1.5% on average. Its competing phases and elements may have used any of our builds. Put on one zero, their energies agreed within 0.13 meV per atom in nine of ten, but about one magnetic run in fifty ended in another state."}, "notes": ["A learned potential took the relaxation's first steps, and DFT finished it. No distortion of lower symmetry was looked for, except any that an order of spins or orbitals brings, so the crystal may be unstable against one.", "The hull is built from a list of measured and predicted phases of these elements, in the same method. Most of those were relaxed by a learned potential and then loosely by DFT, which in a few left the potential's cell as it was.", "In our tests the cohesive energies of 22 transition metals missed by 0.4 eV per atom on average, and a compound carries its elements' errors in proportion.", "The states at the Fermi level are averaged over about 0.1 eV.", "A label such as Ga1 counts that element's sites, in the structure's order.", "The formation energy is relative to ω-Zr (lower in r²SCAN than its usual form), ferromagnetic fcc Ni and α-Ga.", "Our list of phases has no other structure of this formula, so none was compared."], "structure": {"cell": {"a": 3.982, "c": 14.628}, "sites": [["Zr", "2a", 0, 0, 0], ["Ni", "4e", 0, 0, 0.2371], ["Ga", "2b", 0, 0, 0.5], ["Ga", "8g", 0, 0.5, 0.1472]], "relaxed_in": "r²SCAN", "before_relaxation": {"source": "a calculated one from the Alexandria database", "space_group": "I4/mmm", "cell": {"a": 4.029, "c": 14.791}, "sites": [["Zr", "2a", 0, 0, 0], ["Ni", "4e", 0, 0, 0.2374], ["Ga", "2b", 0, 0, 0.5], ["Ga", "8g", 0, 0.5, 0.1468]]}}, "values": {"formation_energy_eV_per_atom": -0.467, "energy_above_hull_meV_per_atom": 40, "cohesive_energy_eV_per_atom": 4.12, "band_gap_eV": 0.0, "states_at_fermi_level_per_eV_per_atom": 0.31, "unenhanced_sommerfeld_coefficient_mJ_per_K2_per_mol_of_atoms": 0.73, "density_g_per_cm3": 7.98, "volume_Å3_per_atom": 14.5, "magnetic_order": "none", "dimensions_of_bonding": 3, "is_polar": false, "nearest_neighbours_Å": {"Ni–Ga": 2.39, "Zr–Ga": 2.82}, "neighbours": {"Zr": "12 Ga (4 at 2.82 and 8 at 2.93 Å) [cuboctahedron]", "Ni": "8 Ga (4 at 2.39 and 4 at 2.61 Å) and 4 Ni at 2.84 Å [distorted cuboctahedron]", "Ga1": "4 Zr at 2.82 Å and 8 Ga at 2.93 Å [cuboctahedron]", "Ga2": "4 Ni (2 at 2.39 and 2 at 2.61 Å), 7 Ga (4 at 2.82, 2 at 2.93 and 1 at 3.01 Å) and 2 Zr at 2.93 Å"}, "shortest_distances_of_other_pairs_Å": {"Zr–Ni": 3.47, "Zr–Zr": 3.98}, "lowest_mixture_of_other_formulas": [{"formula": "Ni2Ga3", "space_group": "P-3m1", "share_of_atoms": 0.625, "formation_energy_eV_per_atom": -0.426, "structure_is_from": "the Materials Project"}, {"formula": "ZrGa2", "space_group": "Imma", "share_of_atoms": 0.375, "formation_energy_eV_per_atom": -0.642, "structure_is_from": "our own calculations"}], "energy_above_that_mixture_meV_per_atom": 40}, "notes_on_the_results": {"notes": ["The ZrGa₂ in the mixture lies 26 meV per atom below a measured form, which is in space group Cmmm (COD 1522709).", "The relaxed crystal is itself among the listed phases, one built by analogy with a form of ZrNi₂Al₅.", "No lower state came from starting with parallel spins."]}, "run_times": {"relaxation_and_ground_state": ["The learned potential PET-OMat, first guess at the structure, which DFT may not use (8 atoms): 9 s on 4 vCPUs (AMD EPYC).", "r²SCAN single point, 5 runs (8 atoms): from 6 s (400 k-points, spin-polarised, light settings) to 13 s (800 k-points) on 4 vCPUs (AMD EPYC), summing to 42 s.", "r²SCAN relaxation (8 atoms, 400 k-points, 6 steps): 18 s on 4 vCPUs (AMD EPYC).", "r²SCAN single point with band energies (8 atoms, 400 k-points, bands at 172 k-points): 18 s on 4 vCPUs (AMD EPYC).", "Together these used 5.8 vCPU-minutes."]}}